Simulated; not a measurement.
{"formula": "Sm3Cu3Sb4", "space_group": "I-43d", "property": "effective masses", "method": {"name": "r²SCAN without spin–orbit coupling or phonons, as the bare bands' conductivity masses, averaged over each edge's carriers at 300 K", "program": "Our DFT code and BoltzTraP2 26.3.1", "known_error": "We have no test with 4f electrons in the core, and in our tests against HSE06 with spin–orbit coupling, r²SCAN's mean masses were 8% off for the electrons of 12 semiconductors and 13% off for the holes of nine, which were mostly too light."}, "notes": ["The distance to the next band is the least at one k-point, among the states within 0.1 eV of the edge.", "Spin–orbit coupling on its heavy atoms can change the masses markedly.", "Real 4f levels, which are left out, can lie within the gap, and then take the place of a band edge.", "Spin–orbit coupling splits a degenerate valence top, and in our tests on nine cubic crystals made the holes' density-of-states mass 1.8 times lighter.", "Coordinates of k are in the reciprocal axes of the conventional cell.", "The remaining notes are on the crystal's structure and ground state.", "Sm is calculated as trivalent, with its 4f electrons held in the core, so their moment and levels are left out. Its PAW file is pslibrary's, regenerated with an added f projector that was set by agreement with VASP.", "Sm's empty 4f level may really lie below the conduction band, and narrow the gap.", "With spin–orbit coupling a gap in r²SCAN is usually too narrow, so it needn't be nearer the real one than the gap without.", "The ground state's values with spin–orbit coupling are our DFT code's without it, plus the changes that VASP finds in r²SCAN, since our DFT code can't add it with our PAW files that hold 4f electrons in the core."], "caution": "The crystal's structure or ground state is in some doubt; see the notes after the results.", "values": {"electron_mass_mₑ": 0.26, "electron_density_of_states_mass_mₑ": 0.39, "effective_density_of_conduction_states_at_300_K_per_cm3": 6.1e+18, "conduction_bottom_at": "Γ", "distance_to_the_next_conduction_band_eV": 0.0, "hole_mass_mₑ": 0.86, "hole_density_of_states_mass_mₑ": 3.8, "effective_density_of_valence_states_at_300_K_per_cm3": 1.9e+20, "valence_top_at": "near k = (0.24, 0.05, 0)", "distance_to_the_next_valence_band_eV": 0.0}, "structure": {"cell": {"a": 9.663}, "sites": [["Sm", "12a", 0.375, 0, 0.25], ["Cu", "12b", 0.875, 0, 0.25], ["Sb", "16c", 0.0786, 0.0786, 0.0786]], "relaxed_in": "r²SCAN", "starting_structure": "a calculated one from the Materials Project"}, "ground_state": {"method": "r²SCAN", "program": "our DFT code", "energy_above_hull_meV_per_atom": 0, "magnetic_order_without_4f_moments": "none"}, "notes_on_the_results": {"notes": ["Two bands meet at the conduction bottom, to within 5 meV.", "Two bands meet at the valence top, to within 5 meV.", "The remaining notes are on the crystal's structure and ground state.", "The ground state's band edges weren't searched for again with spin–orbit coupling, so its gap with that may be too wide.", "Without spin–orbit coupling, a narrow gap in r²SCAN of a compound of Sb, Te, Hg or Tl can be too wide as well as too narrow."]}, "run_times": {"this_property": ["Our DFT code, r²SCAN single point with band energies, 2 runs (20 atoms, 4×4×4 k-mesh): 22 s (bands at 1 k-point) and 30 s (bands at 10 k-points) on 4 vCPUs (AMD EPYC).", "Our DFT code, r²SCAN single point with band energies, 5 runs (20 atoms, 4×4×4 k-mesh): from 26 s (bands at 59 k-points) to 2.8 min (bands at 320 k-points) on 16 vCPUs (AMD EPYC), summing to 7.8 min.", "BoltzTraP2, band interpolation and Boltzmann transport (20 atoms, 5 bands, 297 irreducible k-points): 4 s on 4 vCPUs (Intel Xeon).", "Together these used 2.2 vCPU-hours."]}}